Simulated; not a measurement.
{"formula": "MoMn4Al", "space_group": "F-43m", "property": "electric field gradients and quadrupole couplings", "method": {"name": "r²SCAN", "program": "dft", "known_error": "In our tests on 74 crystals, none a known magnet or with a U, 83 quadrupole couplings lay typically 10% from the measured ones, but small ones can be far off, and in four salts with nearly degenerate d orbitals Fe's Mössbauer splittings were mostly 1.6 to 3 times too large."}, "notes": ["The gradients are for atoms at rest. Vzz is the tensor's principal value of largest size. A coupling is the size of eQVzz/h, for the isotope's tabulated quadrupole moment Q (Stone, IAEA, INDC(NDS)-0833, 2021).", "The gradients are those of the magnetic state, whose order, uneven filling of the orbitals or slight distortion can give a site a gradient or an asymmetry that the structure's symmetry forbids. Where it makes a site's atoms differ, the largest is given. An NQR line leaves out the hyperfine field of that order, which would split it.", "The remaining notes are on the crystal's structure and ground state.", "r²SCAN can give a metal moments that are too large, or that the real one lacks, and can choose the wrong order."], "caution": "Some of these results are doubtful; see the notes after them.", "values": {"sites": {"Mo": {"Vzz_1e21_V_per_m2": 2.02, "asymmetry": 0.14, "isotope": "95Mo", "quadrupole_coupling_size_MHz": 1.07, "highest_NQR_line_MHz": 0.32}, "Mn": {"Vzz_1e21_V_per_m2": -2.62, "asymmetry": 0.5, "Vzz_axis": "at 39° to its shortest bond (to Mn)", "isotope": "55Mn", "quadrupole_coupling_size_MHz": 20.9, "highest_NQR_line_MHz": 6.0}, "Al": {"Vzz_1e21_V_per_m2": -0.33, "asymmetry": 0.86, "isotope": "27Al", "quadrupole_coupling_size_MHz": 1.17, "highest_NQR_line_MHz": 0.318}}}, "structure": {"cell": {"a": 6.842}, "sites": [["Mo", "4a", 0, 0, 0], ["Mn", "16e", 0.6243, 0.6243, 0.6243], ["Al", "4c", 0.25, 0.25, 0.25]], "relaxed_in": "r²SCAN", "starting_structure": "a calculated one from the Alexandria database"}, "ground_state": {"method": "r²SCAN", "program": "dft", "energy_above_hull_meV_per_atom": 185, "magnetic_order": "antiferromagnetic"}, "notes_on_the_results": {"notes": ["By Löwdin's projections, Mn's d orbitals hold 5.79 electrons, and dxy + dx²−y² − (dxz + dyz)/2 − dz² is −0.06, with z along the axis of Vzz. These counts move charge from anions to cations, so they compare only between sites with like neighbours, and to about 0.03 electron. A positive imbalance makes Vzz more positive, but uneven p orbitals, which aren't counted, often outweigh it.", "At Mo and Al, a coarser mesh of k-points may change the gradient by up to a quarter, or by 0.04 × 10²¹ V/m² where it is small.", "Where the asymmetry is near 1, Vzz's sign and axis say little.", "The remaining notes are on the crystal's structure and ground state.", "In its magnetic order, a distortion strains the crystal by up to 1.6% and shifts atoms by up to 0.05 Å, which is averaged out in the structure that is given."]}, "run_times": {"this_property": ["r²SCAN single point with electric field gradients, 2 runs (12 atoms, spin-polarised): 44 s (500 k-points) and 93 s (1,176 k-points) on 16 vCPUs (AMD EPYC).", "r²SCAN single point (12 atoms, 864 k-points, spin-polarised): 93 s on 16 vCPUs (AMD EPYC).", "Together these used 61 vCPU-minutes."]}}